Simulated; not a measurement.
{"formula": "NiCN2", "space_group": "P6_3/mmc", "property": "orbital make-up of the electronic states", "method": {"name": "r²SCAN, with Löwdin's projections of the states", "program": "our DFT code", "known_error": "In our tests on 61 crystals, our DFT code and VASP agreed within 0.05 eV on a centre and 1 point on a share nine times in ten, but another choice of orbitals often changes a share by 10 to 60% of itself, and typically moves a centre by 0.1 eV, or by 0.3 for an early metal's d and 0.7 for a metal's p."}, "notes": ["Our DFT code projects the states on free atoms' orbitals, made orthogonal by Löwdin's method, and our own script averages over energy, so counts and shares are approximate.", "A shell's centre is the mean energy of the middle 80% of its filled states, over all its element's atoms, and its marks are the means around their 10% and 90% points. Its count includes its share of the bonds, so a formally empty shell has one too.", "What a shell has below the lowest energy that is counted, as in the 2s bands of N, O and F, is left out, so its count can be short.", "Energies are from the valence-band top, and states are counted down to −12 eV. A shell may have gaps between its marks, so its centre is a mean and needn't be a level. Weight in a distant band can pull a mark far out, and the centre too.", "The shares of the highest filled and the lowest empty state are means over any states that are degenerate with them. Those within 0.3 eV can differ, since a flatter band nearby can outweigh that state.", "The rest of the states lies in shells that aren't named, such as most elements' outer s, or in no orbital, as between the atoms. Most metals' empty p shells aren't projected on, so their neighbours' counts and shares take in part of that weight.", "The remaining notes are on the crystal's structure and ground state.", "A non-collinear magnetic order, of which none was calculated, may be lower.", "r²SCAN can choose the wrong magnetic order, or give one to a crystal that really has none."], "caution": "The crystal's structure or ground state is in some doubt; see the notes after the results.", "values": {"filled_shells": {"Ni 3d": {"electrons_per_atom": 8.4, "centre_eV": -2.12, "lower_mark_eV": -5.1, "upper_mark_eV": -0.9}, "C 2p": {"electrons_per_atom": 1.9, "centre_eV": -6.08, "lower_mark_eV": -7.8, "upper_mark_eV": -2.8}, "N 2p": {"electrons_per_atom": 4.0, "centre_eV": -5.14, "lower_mark_eV": -8.4, "upper_mark_eV": -1.2}}, "shares_within_0.3_eV_of_the_valence_band_top_percent": {"N 2p": 67, "Ni 3d": 30, "C 2p": 2, "the rest": 1}, "shares_within_0.3_eV_of_the_conduction_band_bottom_percent": {"Ni 3d": 68, "N 2p": 19, "C 2p": 9, "the rest": 4}, "shares_of_the_highest_filled_state_percent": {"N 2p": 73, "Ni 3d": 23, "C 2p": 2, "the rest": 1}, "shares_of_the_lowest_empty_state_percent": {"Ni 3d": 68, "N 2p": 17, "C 2p": 11, "the rest": 4}}, "structure": {"cell": {"a": 3.13, "c": 9.236}, "sites": [["Ni", "2a", 0, 0, 0], ["C", "2c", "1/3", "2/3", 0.25], ["N", "4f", "1/3", "2/3", 0.1172]], "relaxed_in": "r²SCAN", "starting_structure": "a measured one from the Crystallography Open Database"}, "ground_state": {"method": "r²SCAN", "program": "our DFT code", "energy_above_hull_meV_per_atom": 48, "magnetic_order": "antiferromagnetic"}, "notes_on_the_results": {"notes": ["The remaining notes are on the crystal's structure and ground state.", "Without a U, the gap in r²SCAN of a compound with moments on an open d shell can be several times too narrow."]}, "run_times": {"this_property": ["Our DFT code, r²SCAN single point with density of states (8 atoms, 243 k-points, 2,400-point k-mesh for the density of states, spin-polarised): 10 s on 16 vCPUs (AMD EPYC)."]}}